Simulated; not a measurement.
{"formula": "Cs2RbEuF6", "space_group": "P2_1/c", "property": "relaxed structure and formation energy", "method": {"name": "r²SCAN", "program": "dft", "known_error": "On oxides and halides in our tests, it missed measured formation enthalpies by 0.07 eV per atom and volumes by 1% on average. Its competing phases and elements may have used any of our builds. Put on one zero, their energies agreed within 0.13 meV per atom in nine of ten, but about one magnetic run in fifty ended in another state."}, "notes": ["A learned potential took the relaxation's first steps, and DFT finished it. No distortion of lower symmetry was looked for, except any that an order of spins or orbitals brings, so the crystal may be unstable against one.", "The hull is built from a list of measured and predicted phases of these elements, in the same method. Most of those were relaxed by a learned potential and then loosely by DFT, which in a few left the potential's cell as it was.", "A label such as F1 counts that element's sites, in the structure's order.", "r²SCAN puts Eu's filled 4f levels too high, which narrows the gap of a compound of divalent Eu or closes it, and its volume can be 5% too small. It also binds trivalent Eu too weakly, by about 0.6 eV for each Eu atom beyond its usual error, in our test against measurement.", "Beside the open 4f shell of trivalent Ce, Eu or Yb, the gap in r²SCAN usually opens at the 4f levels, and was 4 to 8 times too narrow in our tests on five oxides.", "r²SCAN can choose the wrong magnetic order, or give one to a crystal that really has none."], "caution": "Some of these results are doubtful; see the notes after them.", "values": {"formation_energy_eV_per_atom": -3.366, "energy_above_hull_meV_per_atom": 0, "cohesive_energy_eV_per_atom": 4.32, "band_gap_eV": 0.99, "gap_is_direct": false, "least_direct_gap_eV": 1.0, "density_g_per_cm3": 4.48, "volume_Å3_per_atom": 22.9, "magnetic_order": "ferromagnetic", "kind_of_order_is_decided_in_this_method": false, "net_moment_μB_per_formula_unit": 6.0, "dimensions_of_bonding": 3, "is_polar": false, "nearest_neighbours_Å": {"Eu–F": 2.23, "Rb–F": 2.74, "Cs–F": 2.99}, "neighbours": {"Cs": "8 F at 2.99 to 3.53 Å [2 more F at 3.96 to 3.97 Å]", "Rb": "6 F (4 at 2.74 and 2 at 2.76 Å) [RbF₆ octahedron, angles 87 to 93°]", "Eu": "6 F (4 at 2.23 and 2 at 2.24 Å) [EuF₆ octahedron]", "F1": "1 Eu at 2.23 Å, 1 Rb at 2.74 Å and 2 Cs at 2.99 and 3.07 Å", "F2": "1 Eu at 2.23 Å, 1 Rb at 2.74 Å and 3 Cs (1 at 3.02, 1 at 3.25 and 1 at 3.48 Å)", "F3": "1 Eu at 2.24 Å, 1 Rb at 2.76 Å and 3 Cs (1 at 3.02, 1 at 3.21 and 1 at 3.53 Å)"}, "lowest_mixture_of_other_formulas": [{"formula": "Cs3EuF6", "space_group": "P2_1/c", "share_of_atoms": 0.5, "formation_energy_eV_per_atom": -3.356, "structure_is_by_analogy": true}, {"formula": "Rb2EuF5", "space_group": "Pnma", "share_of_atoms": 0.4, "formation_energy_eV_per_atom": -3.5, "structure_is_from": "Alexandria"}, {"formula": "CsF", "space_group": "Fm-3m", "share_of_atoms": 0.1, "formation_energy_eV_per_atom": -2.856, "structure_is_from": "the Materials Project"}], "energy_above_that_mixture_meV_per_atom": -3}, "structure": {"cell": {"a": 6.872, "b": 6.91, "c": 11.859, "beta": 125.57}, "sites": [["Cs", "4e", 0.259, 0.0319, 0.7492], ["Rb", "2a", 0, 0, 0], ["Eu", "2d", 0.5, 0, 0.5], ["F", "4e", 0.1963, 0.0345, 0.2773], ["F", "4e", 0.2864, 0.6927, 0.0406], ["F", "4e", 0.3557, 0.2474, 0.0475]], "relaxed_in": "r²SCAN", "before_relaxation": {"source": "a guess, made by putting other elements into another crystal's structure, and relaxing or resizing it with learned potentials", "space_group": "P2_1/c", "cell": {"a": 6.818, "b": 6.93, "c": 11.826, "beta": 125.19}, "sites": [["Cs", "4e", 0.2599, 0.033, 0.749], ["Rb", "2a", 0, 0, 0], ["Eu", "2d", 0.5, 0, 0.5], ["F", "4e", 0.198, 0.0318, 0.2767], ["F", "4e", 0.2804, 0.6936, 0.0367], ["F", "4e", 0.3595, 0.2459, 0.0495]]}}, "notes_on_the_results": {"notes": ["The lowest orders that were compared lie within 1 meV per magnetic atom of each other, so in this method the crystal would order only below about 10 K, if at all, unless other pairs of spins couple more strongly.", "The formation energy is relative to bcc Cs, bcc Rb, distorted bcc Eu (antiferromagnetic in r²SCAN) and F₂ molecules.", "Learned potentials relaxed some other structures of this formula and put them higher, and DFT didn't calculate them, so one may still be lower. The nearest is in space group Fm-3m, and is estimated to lie about 25 meV per atom higher.", "The relaxed crystal is itself among the listed phases, one built by analogy with a form of Cs₂RbBiF₆.", "Its Eu has a moment of about 6 μB, which marks it as trivalent, or nearly so. The real trivalent ion has no moment in its ground state, since its orbital moment, which is left out here, cancels its spin. r²SCAN also puts its one empty majority-spin 4f level at or just above the Fermi level, which closes any real gap or makes it far too narrow.", "The magnetic order is undecided, since the lowest states are too close to rank with confidence.", "The band gap is indirect, from Γ to the zone-boundary point k = (0, 0.5, 0.5). Both edges of the gap belong to the majority spin. The least direct gap within one spin lies at a point near k = (0.24, 0.24, −0.23). Here k is in the reciprocal axes of the conventional cell."]}, "run_times": {"relaxation_and_ground_state": ["The learned potential PET-OMat, first guess at the structure, which DFT may not use (20 atoms): 7 s on 4 vCPUs (AMD EPYC).", "r²SCAN single point (20 atoms, 24 k-points, spin-polarised): 57 s on 4 vCPUs (Intel Xeon).", "r²SCAN single point, 16 runs (spin-polarised): from 9 s (20 atoms, 36 k-points, light settings) to 86 s (40 atoms, 50 k-points) on 16 vCPUs, summing to 8.8 min.", "r²SCAN relaxation (20 atoms, 36 k-points, spin-polarised, 5 steps): 19 s on 16 vCPUs (AMD EPYC).", "r²SCAN single point with band energies, 2 runs (20 atoms, 100 k-points, spin-polarised): 21 s (bands at 45 k-points) and 71 s (bands at 105 k-points) on 16 vCPUs.", "Together these used 2.9 vCPU-hours."]}}